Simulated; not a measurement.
{"material": "amorphous H₄₆Si₃₀N₁₄O₁₀ at 1.978 g/cm³", "nominal_atomic_percent": {"H": 46.0, "N": 14.0, "O": 10.0, "Si": 30.0}, "how_its_cells_were_made": "Learned potentials (NEPs) cooled 6 melts of about 150 atoms (starting temperature 2900 to 3500 K) at 6.4 to 31 K/ps, at the stated density. Of several coolings of each, the amorphous one of lowest energy was annealed by the learned potential PET-MAD. The amorphous ones were 6 from the NEP fitted to PBEsol. VASP, in r²SCAN+rVV10 without spin, then relaxed each glass's atoms at 0 K. Springs hindered gas molecules from forming while it was hot, and O from bonding to C or H. The density is an input. So fast a quench leaves far more dangling bonds than a real film has, and the composition may really crystallise or unmix.", "remarks": ["Some of these results are doubtful; see the notes after them."], "cell": "Number 1 of 6. One cell's values scatter about the glass's.", "atoms_in_the_cell": {"H": 69, "N": 21, "O": 15, "Si": 45}, "structure": {"method": "A learned potential's quench, last relaxed in r²SCAN+rVV10 by our DFT code.", "cubic_cell_side_angstrom": 11.617, "positions_angstrom": {"H": [[7.25, 7.93, 7.64], [9.02, 8.53, 7.97], [3.66, 10.78, 2.04], [3.34, 4.69, 1.28], [6.83, 10.17, 10.56], [3.57, 7.53, 10.16], [9.53, 1.97, 11.01], [8.44, 11.1, 0.5], [3.37, 5.22, 9.24], [3.92, 0.5, 9.35], [2.48, 9.78, 3.63], [1.49, 8.51, 9.27], [0.99, 6.15, 9.47], [1.57, 4.02, 5.27], [2.37, 10.49, 10.25], [2.31, 1.17, 2.36], [7.72, 1.67, 9.11], [5.67, 1.67, 8.22], [10.69, 10.61, 2.32], [7.09, 3.23, 6.73], [8.24, 8.14, 5.82], [5.14, 5.86, 3.21], [6.82, 4.02, 3.39], [0.08, 4.46, 1.59], [2.12, 3.67, 11.6], [9.93, 6.05, 9.46], [4.91, 10.76, 4.3], [3.36, 0.77, 0.26], [0.27, 5.94, 2.99], [5.92, 3.77, 9.38], [8.35, 6.91, 0.05], [9.06, 9.37, 10.56], [4.65, 10.5, 10.98], [5.97, 4.49, 5.39], [0.55, 1.95, 4.59], [1.75, 3.75, 2.75], [2.78, 2.01, 4.01], [10.59, 6.32, 0.37], [6.64, 9.62, 1.53], [6.99, 11.51, 2.39], [11.33, 0.48, 6.4], [4.88, 0.94, 2.9], [9.32, 8.5, 1.14], [0.29, 5.27, 6.58], [2.48, 8.62, 0.66], [6.95, 5.2, 1.08], [3.92, 2.6, 10.06], [6.42, 0.7, 10.95], [0.17, 8.79, 11.51], [6.54, 5.98, 10.43], [4.68, 4.56, 11.27], [4.43, 9.03, 0.81], [3.92, 6.78, 0.35], [10.83, 3.89, 4.87], [8.21, 5.87, 6.86], [10.6, 2.25, 2.63], [7.6, 7.56, 2.62], [9.73, 4.51, 2.61], [7.16, 9.98, 7.29], [9.7, 6.47, 2.4], [3.98, 2.94, 2.13], [6.03, 7.32, 1.07], [5.88, 8.26, 10.23], [7.79, 6.19, 4.42], [10.21, 0.66, 4.25], [10.48, 0.44, 0.99], [10.63, 8.28, 9.77], [8.87, 4.25, 5.23], [6.27, 6.59, 5.82]], "N": [[7.09, 0.7, 6.22], [0.56, 8.5, 2.46], [2.74, 6.78, 2.71], [4.77, 2.15, 5.7], [9.25, 10.53, 5.88], [9.64, 8.77, 3.7], [1.1, 7.26, 5.01], [2.42, 6.79, 7.42], [5.35, 8.98, 6.13], [0.19, 10.28, 4.66], [5.04, 6.89, 8.12], [0.13, 2.76, 7.08], [1.26, 10.89, 1.0], [4.23, 9.55, 8.63], [11.42, 4.25, 10.67], [5.08, 8.38, 3.29], [2.62, 9.36, 6.16], [4.32, 11.55, 6.77], [10.22, 1.13, 8.74], [8.63, 4.39, 10.93], [11.45, 7.56, 7.5]], "O": [[9.31, 2.16, 6.38], [1.46, 6.16, 0.38], [11.35, 11.07, 10.46], [3.74, 4.24, 4.32], [4.06, 4.56, 6.94], [1.7, 2.85, 9.29], [2.35, 0.23, 5.04], [3.77, 6.97, 5.17], [1.16, 0.47, 8.37], [0.69, 1.69, 11.47], [7.19, 9.75, 4.26], [10.13, 6.43, 5.29], [2.58, 2.08, 6.9], [9.66, 3.77, 8.49], [10.98, 10.15, 8.11]], "Si": [[0.38, 3.17, 5.41], [8.59, 9.26, 4.93], [7.58, 5.67, 11.44], [8.61, 2.86, 0.15], [8.61, 0.48, 9.02], [11.1, 9.56, 3.27], [6.04, 7.57, 6.88], [9.93, 4.63, 9.84], [8.24, 10.58, 10.75], [4.71, 8.05, 9.36], [2.9, 6.08, 1.14], [4.12, 9.88, 6.95], [7.77, 2.25, 5.84], [5.61, 9.48, 4.5], [6.44, 1.92, 0.19], [1.89, 10.29, 4.88], [6.25, 1.17, 2.38], [9.04, 7.79, 2.41], [9.41, 3.09, 2.34], [2.71, 0.1, 1.42], [2.5, 7.64, 5.94], [0.08, 0.24, 0.21], [5.58, 8.61, 1.63], [5.58, 1.1, 6.86], [8.7, 5.69, 5.47], [10.44, 8.63, 8.35], [10.65, 11.38, 5.34], [3.05, 3.23, 3.24], [1.07, 3.1, 10.75], [11.52, 6.59, 6.08], [3.76, 10.74, 9.82], [1.14, 7.09, 3.29], [11.37, 11.5, 8.9], [8.05, 11.11, 7.0], [5.1, 3.35, 10.55], [4.67, 3.86, 5.61], [0.05, 5.33, 0.41], [10.21, 2.48, 7.69], [1.13, 9.14, 0.95], [3.39, 1.09, 5.92], [1.2, 7.25, 8.53], [7.5, 2.7, 3.58], [3.74, 5.79, 7.93], [1.39, 2.04, 7.94], [4.21, 6.94, 3.6]]}}, "density": {"method": "It's an input.", "g_per_cm3": 1.98}, "pressure": {"method": "The static pressure at that density, in r²SCAN+rVV10 by our DFT code.", "known_error": "It was within 1.5 GPa of VASP's in 19 films. It depends on the quench, and isn't a prediction of a deposited film's stress.", "gpa": 4.2}, "thermal_conductivity": {"method": "Calculated by the harmonic theory of Allen and Feldman, in r²SCAN+rVV10 without spin, by our plane-wave PAW DFT code. That relaxed the cell's atoms again at its volume, to 0.003 eV/Å, and found its force constants by perturbation theory, at 500 eV and the k-point (¼, ¼, ¼). They were interpolated to 4×4×4 wavevectors, with the long-ranged forces of the Born charges. A mode's diffusivity sums its couplings to the others by the heat flux, and we gave that sum's delta function a Gaussian's standard deviation of 1.6 meV, which is four spacings of the lower half of the modes. The modes have Bose–Einstein statistics, and the structure is frozen at every temperature. Anharmonicity, the long free paths of sound waves, any electrons' heat and a film's interfaces are left out.", "known_error": "It failed its check, and can read far too low. For 17 films of silicon nitride, silicon and carbon at room temperature, it gave a median 0.7 of the measured value, and 0.4 to 1.0 for eight in ten. It told them apart no better than one constant does. Hydrogenated silicon came out at a third of the measured value, and a bulk diamond-like carbon at under a tenth. Three carbon films read 0.8 to 1.5 at room temperature, and 0.4 to 0.9 at 100 K.", "at_300_k_w_per_m_k": 0.567, "along_x_y_and_z_at_300_k_w_per_m_k": [0.613, 0.57, 0.517], "by_temperature_w_per_m_k": {"100 K": 0.308, "150 K": 0.403, "200 K": 0.469, "250 K": 0.522, "300 K": 0.567, "400 K": 0.633, "500 K": 0.678, "600 K": 0.709}}, "dielectric_response": {"method": "Perturbation theory in r²SCAN+rVV10 by our DFT code, on a shifted 2×2×2 mesh, with the ions' part from the harmonic modes at Γ. One soft mode can dominate that part in a cell.", "known_error": "These weren't checked against measurements, and defect levels in a quenched cell's gap can inflate them. In 16 cells the electronic constant was a median 7% above that of a method in VASP, and the static one 11%.", "electronic_dielectric_constant": 3.37, "static_dielectric_constant": 5.17, "mean_born_charges_e": {"H": -0.41, "N": -2.31, "O": -1.93, "Si": 2.35}}, "notes_on_the_results": {"remarks": ["The cells together hold free molecules, which a real film might lose: 1 H6Si2."]}, "run_times": ["r²SCAN+rVV10 relaxation, perturbation theory with a field and Allen–Feldman sums in our DFT code (150 atoms): 1,853 s on 16 vCPUs (AMD EPYC)."]}